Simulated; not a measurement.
{"formula": "BaEuCu2Sb2", "space_group": "P-3m1", "property": "orbital make-up of the electronic states", "method": {"name": "r²SCAN+rVV10, with Löwdin's projections of the states", "program": "our DFT code", "known_error": "In our tests on 61 crystals, our DFT code and VASP agreed within 0.05 eV on a centre and 1 point on a share nine times in ten, but another choice of orbitals often changes a share by 10 to 60% of itself, and typically moves a centre by 0.1 eV, or by 0.3 for an early metal's d and 0.7 for a metal's p."}, "notes": ["Our DFT code projects the states on free atoms' orbitals, made orthogonal by Löwdin's method, and our own script averages over energy, so counts and shares are approximate.", "A shell's centre is the mean energy of the middle 80% of its filled states, over all its element's atoms, and its marks are the means around their 10% and 90% points. Its count includes its share of the bonds, so a formally empty shell has one too.", "Energies are from the Fermi level, and states are counted down to −12 eV, or −17 for Ba 5p, Eu 5d, Sb 5s and Sb 5p. A shell may have gaps between its marks, so its centre is a mean and needn't be a level. Weight in a distant band can pull a mark far out, and the centre too.", "Densities of states are of both spins, and are converged to about 5%, except beside narrow peaks and in dips. Those at the Fermi level are averaged over about 0.1 eV, so beside a steep edge they take in its tail.", "The rest of the states lies in shells that aren't named, such as most elements' outer s, or in no orbital, as between the atoms. Most metals' empty p shells aren't projected on, so their neighbours' counts and shares take in part of that weight.", "The empty d shell of Ba is projected on for the shares, and not for the counts.", "The d shells of Ba and Eu are wide enough to take in part of the neighbours' states, so their weight in the filled states and at the Fermi level can be too high.", "These states are calculated without spin–orbit coupling, which would split Ba 5p, Eu 4f and Sb 5p.", "The remaining notes are on the crystal's structure and ground state.", "r²SCAN can make the volume of a compound of divalent Eu 5% too small."], "caution": "The crystal's structure or ground state is in some doubt; see the notes after the results.", "values": {"filled_shells": {"Ba 5p": {"electrons_per_atom": 6.0, "centre_eV": -14.2, "lower_mark_eV": -14.4, "upper_mark_eV": -13.7}, "Eu 5d": {"electrons_per_atom": 1.7, "centre_eV": null, "lower_mark_eV": null, "upper_mark_eV": -1.1}, "Eu 4f": {"electrons_per_atom": 6.9, "centre_eV": -0.33, "lower_mark_eV": -0.4, "upper_mark_eV": -0.3}, "Cu 3d": {"electrons_per_atom": 9.8, "centre_eV": -3.29, "lower_mark_eV": -4.0, "upper_mark_eV": -2.4}, "Sb 5s": {"electrons_per_atom": 1.6, "centre_eV": -9.85, "lower_mark_eV": -10.3, "upper_mark_eV": -7.1}, "Sb 5p": {"electrons_per_atom": 4.3, "centre_eV": -2.92, "lower_mark_eV": -5.0, "upper_mark_eV": -1.4}}, "states_at_the_fermi_level_per_eV_per_atom": 0.18, "mean_states_per_eV_per_atom_in_ranges_from_the_fermi_level": {"−1.5 to 0 eV": 0.98, "−0.3 to 0 eV": 1.08, "0 to 0.3 eV": 0.34, "0 to 1.5 eV": 0.43}, "shares_at_the_fermi_level_percent": {"Eu 4f": 29, "Ba 5d": 25, "Eu 5d": 21, "Sb 5p": 11, "Cu 3d": 4, "the rest": 10}, "states_at_the_fermi_level_per_eV_per_atom_of_its_element": {"Ba 5d": 0.27, "Eu 5d": 0.22, "Eu 4f": 0.31, "Cu 3d": 0.021, "Sb 5s": 0.002, "Sb 5p": 0.061}}, "structure": {"cell": {"a": 4.511, "c": 8.964}, "sites": [["Ba", "1a", 0, 0, 0], ["Eu", "1b", 0, 0, 0.5], ["Cu", "2d", "1/3", "2/3", 0.2788], ["Sb", "2d", "1/3", "2/3", 0.7322]], "relaxed_in": "r²SCAN+rVV10", "starting_structure": "a calculated one from the Open Quantum Materials Database"}, "ground_state": {"method": "r²SCAN+rVV10", "program": "our DFT code", "energy_above_hull_meV_per_atom": 0, "magnetic_order": "ferromagnetic", "kind_of_order_is_decided_in_this_method": false}, "notes_on_the_results": {"notes": ["Part of Eu 5d lies far down, among the s bands, which pull its lower mark down to −9.8 eV, and can pull its centre too, which comes out at −3.72 eV, so neither is given as a value.", "Within 1.5 eV of the Fermi level the density of states, per eV and atom and averaged over about 0.1 eV, is highest (5.35) at −0.35 eV. It stays above half of that from −0.42 to −0.23 eV. Within 1.5 eV of the Fermi level it is lowest (0.074) at −0.60 eV.", "The remaining notes are on the crystal's structure and ground state.", "The magnetic order is undecided, since the lowest states are too close to rank with confidence.", "r²SCAN puts europium's filled 4f states too high, which often closes a gap, and then makes its magnetic order unreliable. In that functional the crystal's electrons nearly fill whole bands, so the real one may well be a semiconductor.", "Spin–orbit coupling takes the ground state's density of states at the Fermi level from 0.18 to 0.32 per eV per atom.", "r²SCAN+rVV10 can choose the wrong magnetic order in a metal."]}, "run_times": {"this_property": ["Our DFT code, r²SCAN+rVV10 single point with density of states, 2 runs (6 atoms, 324 k-points, 2,312-point k-mesh for the density of states, spin-polarised): 68 to 95 s each on 16 vCPUs (Intel Xeon).", "Of these, the runs added for the analysis of the shells (methods run: r²SCAN+rVV10) used 25 vCPU-minutes.", "Of these, the runs added for the analysis of the Fermi level (methods run: r²SCAN+rVV10) used 18 vCPU-minutes.", "A calculation may also rest on runs that weren't added for it."]}}